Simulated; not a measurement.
{"formula": "Zr4MoAl3", "space_group": "P4/mmm", "property": "Bader charges", "method": {"name": "r²SCAN, with Bader's analysis of the density", "program": "our DFT code", "known_error": "In our tests on over 100 crystals, our DFT code's and VASP's mean charges of an element differed by 0.01 e in the median, and by about 0.3 e at most, in perchlorates, where our DFT code's match a calculation with all the electrons."}, "notes": ["Sites are numbered by element in the order of the structure's list, and are given only where an element's atoms differ by 0.05 e or more.", "A Bader charge is not an oxidation state: in a salt it's usually smaller, and in an alloy it also counts how the atoms share the space.", "Our own script averages the atoms' charges, and gives any maximum of the density on a bond between two like atoms of a non-metal or metalloid to those atoms.", "Electrons between the atoms, as in an electride, count as an atom's unless the density has a maximum there."], "values": {"mean_charges_e": {"Zr": 0.91, "Mo": -1.25, "Al": -0.8}, "charges_of_unlike_sites_e": {"Zr1": 1.06, "Zr2": 0.77}, "mean_basin_volumes_Å3": {"Zr": 16.9, "Mo": 23.4, "Al": 20.7}}, "structure": {"cell": {"a": 3.493, "c": 12.553}, "sites": [["Zr", "2g", 0, 0, 0.1214], ["Zr", "2g", 0, 0, 0.377], ["Mo", "1c", 0.5, 0.5, 0], ["Al", "1d", 0.5, 0.5, 0.5], ["Al", "2h", 0.5, 0.5, 0.2477]], "relaxed_in": "r²SCAN", "starting_structure": "a calculated one from the Alexandria database"}, "ground_state": {"method": "r²SCAN", "program": "our DFT code", "energy_above_hull_meV_per_atom": 111, "magnetic_order": "none"}, "run_times": {"this_property": ["Our DFT code, r²SCAN single point with Bader charges (8 atoms, 588 k-points): 22 s on 4 vCPUs (Intel Xeon)."]}}